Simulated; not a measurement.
{"formula": "Rb2Cd(SeO3)2", "space_group": "R-3m", "property": "point defect", "of": {"defect": "Rb vacancy"}, "method": {"name": "r²SCAN supercell at one k-point, searched from several starting structures in PBEsol, corrected for its size, and set against HSE06's band edges", "program": "VASP 6.6.1, with our DFT code for the band edges and the permittivity, and pydefect 0.10.1 for the correction"}, "notes": ["Charges from +1 to −1 were calculated, in a supercell of 66 atoms whose images lie 11.0 Å apart. There, at one mean-value k-point, away from Γ, VASP relaxed seven defect structures with PBEsol, and then, with r²SCAN, the best at each charge that the defect held. A relaxation stops, often at its first step in the second functional, once it is predicted to gain under 4 meV more in the first or 8 meV in the second, and that gain is counted. One that runs out of steps may have up to 50 meV left. The size correction (after Kumagai and Oba) uses a static permittivity of 5.0 to 9.0 by axis.", "The remaining notes are on the crystal's structure and ground state.", "The gap in r²SCAN is typically 20 to 30% too narrow, by our tests."], "caution": "Some of these results are doubtful; see the notes after them.", "structure": {"cell": {"a": 5.756, "c": 19.718}, "sites": [["Rb", "6c", 0, 0, 0.1968], ["Cd", "3a", 0, 0, 0], ["Se", "6c", 0, 0, 0.3732], ["O", "18h", 0.1546, 0.8454, 0.5903]], "relaxed_in": "r²SCAN", "starting_structure": "a measured one from the Crystallography Open Database"}, "values": {"host_band_gap_eV": 5.45, "stable_charges": [-1], "further_charges_may_be_stable": true, "transition_levels": [], "formation_energy_with_fermi_level_at_valence_band_top_eV": {"-1": 2.35}, "formation_energy_with_fermi_level_in_mid_gap_eV": -0.38, "growth_for_these_energies": {"favours_the_defect": "most", "chemical_potentials_from_elements_at_0_K_eV": {"Rb": -3.31}, "in_equilibrium_with": ["O₂ gas at 1000 K and 1 bar", "elemental Se", "solid CdSeO₃ from the Materials Project"]}, "opposite_growth": {"chemical_potentials_from_elements_at_0_K_eV": {"Rb": -2.22}, "in_equilibrium_with": ["solid Rb₂SeO₃ (structure by analogy)", "solid CdO from the Materials Project", "solid CdSe from the Materials Project"], "adds_to_formation_energy_eV": 1.09}}, "ground_state": {"method": "r²SCAN", "program": "our DFT code", "energy_above_hull_meV_per_atom": 0, "magnetic_order": "none"}, "notes_on_the_results": {"notes": ["Aligned by the mean electrostatic potential, HSE06's valence-band top lies 0.63 eV below r²SCAN's, and its conduction-band bottom 0.37 eV above r²SCAN's, whose gap is 4.44 eV with the supercell's settings. Unless it is said below, a deep level stays put while those edges move, so its depth changes by that edge's shift.", "It isn't known whether the defect can turn positive.", "At a charge of −1, its 9 nearest O (at first 2.97 to 3.12 Å away) move about 0.1 Å outwards, its nearest Se (at first 3.48 Å away) moves about 0.05 Å inwards, and its 3 nearest Rb (at first 3.53 Å away) move about 0.4 Å inwards. At a charge of 0 the defect has the localised hole. It is shared by two O, which close from 2.65 to 2.36 Å and hold 47% and 39% of its orbital.", "The following capture's numbers are only for information, and aren't settled, since the energy of one of its two charges isn't. At a charge of 0 the defect can capture an electron from the conduction-band bottom, which frees 4.53 eV. The atoms then move, by 3.8 amu^½ Å in mass-weighted distance, and give 1.21 eV to phonons, so the emission peaks at 3.33 eV. Of that relaxation, 0.36 eV is the correction for the cell's size, mostly for the ions' polarisation beyond it. The motion and its forces are only those within the cell. By the forces that set off that motion, the phonons' mean energy is 51 meV, and so the Huang–Rhys factor is 24. That makes the band 0.58 eV wide at half its height in the cold, and 0.67 eV at 300 K. The two states' parabolas cross 2.3 eV up, which is the classical barrier to capture without light. Any error in HSE06's gap passes into these energies.", "With the Fermi level at the conduction-band bottom, Cd on Rb's site and a distant vacancy of Cd together cost 0.9 eV less, so there this vacancy may turn into such a pair. A hole traps itself beside it by 0.91 eV, and in the perfect crystal by 0.88 eV, so the defect hardly binds it, and the energy and levels at a charge of 0 aren't counted.", "These numbers aren't settled, and are only for information. With the Fermi level at the valence-band top, the formation energy came out at 1.43 eV at a charge of 0. A localised carrier's energy is from an orbital of the distorted cell without it, and moves with its band edge from r²SCAN to HSE06. Counted from the valence-band top, the runs put the level (0/−1) at 0.91 eV.", "O₂ is taken as no richer than at 1000 K and 1 bar, and all else is at 0 K. With the Fermi level less than 3.10 eV below the conduction-band bottom its energy is below zero, so it would form until it had pushed the Fermi level back.", "HSE06 often makes so wide a gap too narrow, by a few tenths of an eV or, in the widest, by over 2 eV, so levels may lie further from one edge or both than is given, and one just inside the true gap may be missed. The edges' error also passes into the formation energies of charged states, and of those with a shallow or localised carrier."], "on_the_method": {"known_error": "This sort of defect wasn't checked systematically, but donors' levels deeper than 0.1 eV were 0.4 eV from measured ones on average, and anion vacancies' 0.6 eV; formation energies were 0.5 eV off for Schottky and Frenkel pairs, nearly all in halides, and a like calculation of neutral oxygen vacancies was 0.8 eV off."}}, "run_times": {"this_property": ["Our DFT code, r²SCAN single point (11 atoms, 4×4×4 k-mesh): 9 s on 4 vCPUs (Intel Xeon).", "Our DFT code, HSE06 single point with band energies (11 atoms, 36 k-points, bands at 3 k-points): 24 s on 16 vCPUs (Intel Xeon).", "Our DFT code, r²SCAN single point with band energies (11 atoms, 108 k-points, bands at 4 k-points): 11 s on 4 vCPUs (Intel Xeon).", "Our DFT code, r²SCAN DFPT Γ-point phonons, permittivity and Born charges with their ground state (11 atoms, 4×4×4 k-mesh, further k-points of its own for the field's response): 36 s on 16 vCPUs (Intel Xeon).", "pydefect, finite-size charge corrections, 16 runs: 2 to 3 s each on 4 vCPUs (AMD EPYC), summing to 39 s.", "Its runs, timed or not, include those on the perfect crystal, and any on an element, but not those behind its hull of competing phases."]}}